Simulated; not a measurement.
{"formula": "NaCrHfO4", "space_group": "Imma", "property": "refractive index and optical absorption", "method": {"name": "r²SCAN+U by independent particles, moved to HSE06's gap, without excitons, local fields, phonons or spin–orbit coupling", "program": "dft", "known_error": "We have no test on magnets, and in our tests on 54 other crystals with direct gaps over 1.2 eV, it missed the refractive index measured below the gap by 3% on average."}, "notes": ["In a magnet one shift for all transitions is crude, and those within an ion's own shell, which colour many such crystals, are missing.", "The onsets share the error of HSE06's gap. In our tests on 44 magnetic insulators of 3d metals, HSE06 missed the measured gap, mostly an edge of absorption, by 0.7 eV on average, and was usually too wide.", "The remaining notes are on the crystal's structure and ground state.", "In our tests on oxides, the gap in r²SCAN with a U missed measured ones by 0.5 eV on average, and was about as often too wide as too narrow.", "r²SCAN+U can choose the wrong magnetic order, or give one to a crystal that really has none."], "values": {"refractive_index_at_long_wavelengths": 1.91, "electronic_permittivity": 3.65, "refractive_index_at_589_nm": 1.95, "refractive_index_at_589_nm_by_polarisation": {"along a": 1.95, "along b": 1.95, "along c": 1.94}, "birefringence_at_long_wavelengths": 0.016, "birefringence_at_589_nm": 0.016, "abbe_number": 37, "onset_of_direct_absorption_at_1_per_μm_eV": 4.87, "onset_above_band_gap_eV": 0.28, "onset_of_direct_absorption_at_10_per_μm_eV": 5.22, "direct_absorption_at_589_nm_per_μm": 0, "efficiency_of_an_ideal_solar_cell_0.5_μm_thick_by_direct_absorption_percent": 0.0}, "structure": {"cell": {"a": 6.148, "b": 6.429, "c": 8.744}, "sites": [["Na", "4e", 0, 0.25, 0.6313], ["Cr", "4c", 0.25, 0.25, 0.25], ["Hf", "4a", 0, 0, 0], ["O", "8h", 0, 0.0447, 0.236], ["O", "8i", 0.2179, 0.25, 0.0165]], "relaxed_in": "r²SCAN+U (U = 1 eV on Cr)", "starting_structure": "a calculated one from the Alexandria database"}, "ground_state": {"method": "r²SCAN+U", "program": "dft", "energy_above_hull_meV_per_atom": 102, "magnetic_order": "antiferromagnetic"}, "notes_on_the_results": {"notes": ["Every transition is moved up by 1.43 eV, which makes the least direct gap 4.63 eV, as in HSE06. The band gap in HSE06 is 4.59 eV, and without phonons nothing is absorbed between the two.", "The transition across r²SCAN+U's least direct gap is forbidden or nearly so: its Kane energy 2|p|²/m is under 0.01 eV. The first transition at that point whose mean Kane energy is 1 eV or more lies 1.92 eV higher.", "Some polarisation reaches 1 per μm at 4.85 eV, and at 5.07 eV all of them do, a spread of 0.22 eV. By axis, it is first reached at 4.85 eV along a, 4.88 eV along b and 5.07 eV along c.", "Up to 12 eV, the mean ε₂, smoothed by 0.1 eV, has peaks of 0.98 at 5.3 eV, 4.5 at 8.0 eV, 4.8 at 8.9 eV and 3.8 at 10.3 eV."]}, "run_times": {"this_property": ["HSE06 single point with band energies (28 atoms, 3×3×3 k-mesh, bands at 10 k-points, spin-polarised): 55 s on 16 vCPUs (AMD EPYC).", "r²SCAN+U single point with independent-particle optics (28 atoms, 108 k-points, 264 bands, k·p interpolation between the k-points, spin-polarised): 84 s on 16 vCPUs (AMD EPYC).", "r²SCAN+U single point with independent-particle optics (28 atoms, 108 k-points, 1 k-point for the optics, 83 empty bands, spin-polarised): 37 s on 16 vCPUs (AMD EPYC).", "Together these used 47 vCPU-minutes."]}}